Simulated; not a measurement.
{"formula": "Ba3Ir4Ge4", "space_group": "I-43m", "property": "Mössbauer parameters", "of": {"nucleus": "193Ir"}, "method": {"name": "r²SCAN", "program": "dft", "known_error": "These runs use's own PAW data, which differ from the ground state's."}, "notes": ["Spin–orbit coupling is left out, which can move the gradients at and beside Ir. In our tests it moved some heavy elements' by next to nothing, and Bi's in Bi₂Se₃ by over half."], "structure": {"cell": {"a": 7.864}, "sites": [["Ba", "6b", 0, 0.5, 0.5], ["Ir", "8c", 0.1296, 0.1296, 0.1296], ["Ge", "8c", 0.3122, 0.3122, 0.3122]], "relaxed_in": "r²SCAN", "starting_structure": "a calculated one, made by putting other elements into a structure from the Materials Project or the Crystallography Open Database and relaxing it with the learned potential PET-OMat"}, "values": {"sites": {"Ir": {"isomer_shift_mm_per_s": -0.44, "quadrupole_splitting_mm_per_s": -0.41, "Vzz_1e21_V_per_m2": -2.66, "asymmetry": 0, "Vzz_axis": "along ⟨111⟩ (towards a neighbouring Ge)"}}}, "ground_state": {"method": "r²SCAN", "program": "dft", "energy_above_hull_meV_per_atom": 80, "magnetic_order": "none"}, "notes_on_the_results": {"notes": ["The parameters are for atoms at rest. Velocities are for the γ ray of 73 keV. The splitting has the sign of eQVzz, for the ground level's tabulated quadrupole moment Q of +751 mb (Stone, IAEA, INDC(NDS)-0833, 2021).", "By Löwdin's projections in the DFT code, Ir's d orbitals hold 8.05 electrons, and dxy + dx²−y² − (dxz + dyz)/2 − dz² is +0.07, with z along the axis of Vzz. These counts move charge from anions to cations, so they compare only between sites with like neighbours, and to about 0.03 electron. A positive imbalance makes Vzz more positive, but uneven p orbitals, which aren't counted, often outweigh it.", "The isomer shift is against Ir metal, from the density at the nucleus by a straight line that is fitted to the measured shifts of 7 sites. So few sites make the known error itself unsure, and five of them are complex ions, which we calculated in salts of our own choice."]}, "run_times": {"this_property": ["r²SCAN single point with electric field gradients (11 atoms, 10×10×10 k-mesh): 24 s on 4 vCPUs (Intel Xeon).", "r²SCAN single point with electric field gradients on a coarser k-mesh as a check (11 atoms, 8×8×8 k-mesh): 25 s on 4 vCPUs (Intel Xeon).", "r²SCAN single point (11 atoms, 8×8×8 k-mesh): 56 s on 4 vCPUs (Intel Xeon).", "Together these used 7.0 vCPU-minutes."]}}